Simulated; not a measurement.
{"formula": "Y3Co4Ga2", "space_group": "C2/m", "property": "orbital make-up of the electronic states", "method": {"name": "r²SCAN, with Löwdin's projections of the states", "program": "our DFT code", "known_error": "In our tests on 61 crystals, our DFT code and VASP agreed within 0.05 eV on a centre and 1 point on a share nine times in ten, but another choice of orbitals often changes a share by 10 to 60% of itself, and typically moves a centre by 0.1 eV, or by 0.3 for an early metal's d and 0.7 for a metal's p."}, "notes": ["Our DFT code projects the states on free atoms' orbitals, made orthogonal by Löwdin's method, and our own script averages over energy, so counts and shares are approximate.", "A shell's centre is the mean energy of the middle 80% of its filled states, over all its element's atoms, and its marks are the means around their 10% and 90% points. Its count includes its share of the bonds, so a formally empty shell has one too.", "Energies are from the Fermi level, and states are counted down to −12 eV, or −17 for Y 4d, Ga 4s and Ga 4p. A shell may have gaps between its marks, so its centre is a mean and needn't be a level. Weight in a distant band can pull a mark far out, and the centre too.", "Densities of states are of both spins, and are converged to about 5%, except beside narrow peaks and in dips. Those at the Fermi level are averaged over about 0.1 eV, so beside a steep edge they take in its tail.", "The rest of the states lies in shells that aren't named, such as most elements' outer s, or in no orbital, as between the atoms. Most metals' empty p shells aren't projected on, so their neighbours' counts and shares take in part of that weight.", "The d shell of Y is wide enough to take in part of the neighbours' states, so its weight in the filled states and at the Fermi level can be too high.", "The remaining notes are on the crystal's structure and ground state.", "r²SCAN puts the magnetic metals Cr, Fe and Co too low in energy beside many of their compounds, so one that has been made can seem unstable, most of all where that element is among its competing phases.", "r²SCAN can give a metal moments that are too large, or that the real one lacks, and can choose the wrong order."], "structure": {"cell": {"a": 10.064, "b": 4.17, "c": 8.02, "beta": 102.08}, "sites": [["Y", "2a", 0, 0, 0], ["Y", "4i", 0.3762, 0, 0.6189], ["Co", "4i", 0.082, 0, 0.6294], ["Co", "4i", 0.2449, 0, 0.9215], ["Ga", "4i", 0.3211, 0, 0.2297]], "relaxed_in": "r²SCAN", "starting_structure": "a calculated one from the Open Quantum Materials Database"}, "values": {"filled_shells": {"Y 4d": {"electrons_per_atom": 2.1, "centre_eV": -2.18, "lower_mark_eV": -5.4, "upper_mark_eV": -0.5}, "Co 3d": {"electrons_per_atom": 7.8, "centre_eV": -2.4, "lower_mark_eV": -3.9, "upper_mark_eV": -1.0}, "Ga 4s": {"electrons_per_atom": 1.2, "centre_eV": -7.19, "lower_mark_eV": -8.5, "upper_mark_eV": -3.3}, "Ga 4p": {"electrons_per_atom": 2.7, "centre_eV": -2.82, "lower_mark_eV": -4.9, "upper_mark_eV": -0.6}}, "states_at_the_fermi_level_per_eV_per_atom": 0.54, "mean_states_per_eV_per_atom_in_ranges_from_the_fermi_level": {"−1.5 to 0 eV": 0.87, "−0.3 to 0 eV": 0.42, "0 to 0.3 eV": 0.8, "0 to 1.5 eV": 0.98}, "shares_at_the_fermi_level_percent": {"Co 3d": 42, "Y 4d": 38, "Ga 4p": 11, "Ga 4s": 1, "the rest": 8}, "states_at_the_fermi_level_per_eV_per_atom_of_its_element": {"Y 4d": 0.61, "Co 3d": 0.51, "Ga 4s": 0.021, "Ga 4p": 0.27}}, "ground_state": {"method": "r²SCAN", "program": "our DFT code", "energy_above_hull_meV_per_atom": 94, "magnetic_order": "ferromagnetic"}, "notes_on_the_results": {"notes": ["Within 1.5 eV of the Fermi level the density of states, per eV and atom and averaged over about 0.1 eV, is highest (1.34) at −1.10 eV. Within 1.5 eV of the Fermi level it is lowest (0.40) at −0.15 eV."]}, "run_times": {"this_property": ["Our DFT code, r²SCAN single point with density of states (9 atoms, 405 k-points, 2,601-point k-mesh for the density of states, spin-polarised): 1.8 min on 16 vCPUs (AMD EPYC)."]}}